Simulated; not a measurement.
{"formula": "Ti2CBi", "space_group": "R-3m", "property": "magnetic ground state among collinear orders", "method": {"name": "r²SCAN", "program": "dft", "known_error": "On metals with no moment on V to Ni or in an f shell in our tests, it told rightly whether a magnet has a net moment or is an antiferromagnet in 4 of 7, gave moments to 7 of 18 that have no magnetic order, and made weak magnets' moments several times too large. Its competing phases and elements may have used any of our builds. Put on one zero, their energies agreed within 0.13 meV per atom in nine of ten, but about one magnetic run in fifty ended in another state."}, "notes": ["The moments are spins alone, and a site's is that within a sphere whose radius is about 0.4 of its atom's shortest bond.", "The values with spin–orbit coupling rest on a further run, with no atom moved and the spins started along c. All the others leave it out.", "The polarisation is averaged over about 0.1 eV."], "caution": "Some of these results are doubtful; see the notes after them.", "values": {"magnetic_order": "ferromagnetic", "kind_of_order_is_decided_in_this_method": false, "net_moment_μB_per_formula_unit": 0.33, "magnetisation_T": 0.059, "site_moments_μB": {"Ti": 0.11}, "spin_polarisation_at_fermi_level_percent": 14, "with_spin_orbit": {"net_spin_moment_μB_per_formula_unit": 0.31}, "without_it_on_the_same_k_points": {"net_spin_moment_μB_per_formula_unit": 0.33}, "list_of_orders": [{"order": "parallel spins", "energy_meV_per_magnetic_atom": -2.7}, {"order": "no moments", "energy_meV_per_magnetic_atom": 0}]}, "structure": {"cell": {"a": 3.288, "c": 20.658}, "sites": [["Ti", "6c", 0, 0, 0.2838], ["C", "3a", 0, 0, 0], ["Bi", "3b", 0, 0, 0.5]], "relaxed_in": "r²SCAN", "starting_structure": "a calculated one from the Alexandria database"}, "ground_state": {"method": "r²SCAN", "program": "dft", "energy_above_hull_meV_per_atom": 81}, "notes_on_the_results": {"notes": ["By their coarse meshes of k-points, the list's energies can be several meV off.", "The crystal lies 81 meV per atom above another structure of this formula, one built by analogy with a form of Ti₂AuC, in space group P2_1/m.", "The magnetic order is undecided, since the lowest states are too close to rank with confidence. One of them has no moments, and the values are for another. DFT often gives a metal weak moments that the real one lacks, so this one's may not be real.", "No state is clearly lower than this one, of those found from seven collinear starts. The list's distances and energies, per Ti, are from rougher runs with fewer k-points, on the structure relaxed from parallel spins. With the two compared states relaxed and with the full k-points, the best other state lies 1.8 meV per Ti higher. One rougher run, whose opposed spins are slight within the atomic spheres, ended 1.8 meV per Ti above parallel spins, and isn't counted among the other states."]}}